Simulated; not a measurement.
{"formula": "Rb2UBrCl6", "space_group": "P1", "property": "band gap", "method": {"name": "HSE06, without phonons or spin–orbit coupling", "program": "dft", "known_error": "We have no test on such magnets, and in our tests on four magnetic dioxides of actinides HSE06 missed the measured gap by 0.3 eV on average."}, "notes": ["The least direct gap is taken within one spin.", "Spin–orbit coupling, which is left out, splits a partly filled f shell, and may change this gap markedly.", "Coordinates of k are in the reciprocal axes of the conventional cell.", "The remaining notes are on the crystal's structure and ground state.", "The ground state's moments on uranium are the spins alone, without the orbital moments that spin–orbit coupling brings. The real moments on uranium, and their order, may be quite different, or they may vanish.", "r²SCAN+U can choose the wrong magnetic order, or give one to a crystal that really has none."], "caution": "The crystal's structure or ground state is in some doubt; see the notes after the results.", "structure": {"cell": {"a": 6.549, "b": 7.219, "c": 9.143, "alpha": 107.34, "beta": 90.73, "gamma": 95.45}, "sites": [["Rb", "1a", 0, 0, 0], ["Rb", "1a", 0.508, 0.829, 0.5536], ["U", "1a", 1.0512, 0.3123, 0.4996], ["Br", "1a", 0.491, 0.9455, 0.9257], ["Cl", "1a", 0.1383, 0.9664, 0.3631], ["Cl", "1a", 0.2229, 0.4282, 0.2901], ["Cl", "1a", 0.3829, 0.3898, 0.6554], ["Cl", "1a", 0.7217, 0.2253, 0.3383], ["Cl", "1a", 0.8804, 0.1964, 0.709], ["Cl", "1a", 0.9648, 0.6611, 0.6271]], "relaxed_in": "r²SCAN+U (U = 1 eV on uranium)", "starting_structure": "a calculated one from the Alexandria database"}, "values": {"band_gap_eV": 1.67, "gap_type": "indirect, but nearly direct", "valence_top_at": "Γ", "conduction_bottom_at": "zone-boundary point k = (0, 0.5, 0)", "least_direct_gap_eV": 1.7, "least_direct_gap_at": "zone-boundary point k = (0, 0.5, 0)", "band_gap_with_spin_orbit_eV": null, "sizes_of_the_largest_moments_within_atomic_spheres_μB": {"U": 1.06}}, "ground_state": {"method": "r²SCAN+U", "program": "dft", "energy_above_hull_meV_per_atom": 58, "band_gap_eV": 0.76, "band_gap_with_spin_orbit_eV": 0.55, "magnetic_order": "ferromagnetic", "kind_of_order_is_decided_in_this_method": false}, "notes_on_the_results": {"notes": ["Both edges belong to the majority spin.", "HSE06 with spin–orbit coupling isn't set up here for magnets. The change that the coupling makes in r²SCAN+U would leave a gap of 1.46 eV, but what it does to this partly filled shell there needn't hold in HSE06.", "The remaining notes are on the crystal's structure and ground state.", "The crystal's relaxation moved far from the starting structure.", "The magnetic order is undecided, since the lowest states are too close to rank with confidence.", "The gap depends on the order: in r²SCAN+U and on the same k-points, another state, with opposed spins and no net moment, has a gap that is 0.06 eV wider."]}, "run_times": {"this_property": ["HSE06 single point with band energies, 2 runs (10 atoms, 24 k-points, bands at 5 k-points, spin-polarised): 11 to 17 min each on 16 vCPUs (Intel Xeon).", "PBEsol+U single point, 2 runs (10 atoms, 8 k-points, spin-polarised): 15 to 33 s each on 4 vCPUs (Intel Xeon).", "PBEsol+U search for the lowest filling of the orbitals (10 atoms, 8 k-points, spin-polarised, light settings): 2.0 min on 4 vCPUs (Intel Xeon).", "Together these used 7.8 vCPU-hours."]}}